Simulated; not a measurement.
{"formula": "Dy2CdGe4O12", "space_group": "P-1", "property": "relaxed structure and formation energy", "method": {"name": "r²SCAN", "program": "our DFT code", "known_error": "On compounds of trivalent lanthanides with 4f in the core in our tests, it missed measured volumes by 1.5% and five formation enthalpies by 0.1 eV per atom on average. Its competing phases and elements may have used any of our builds. Put on one zero, their energies agreed within 0.13 meV per atom in nine of ten, but about one magnetic run in fifty ended in another state."}, "notes": ["A learned potential took the relaxation's first steps, and DFT finished it. No distortion of lower symmetry was looked for, except any that an order of spins or orbitals brings, so the crystal may be unstable against one.", "The hull is built from a list of measured and predicted phases of these elements, in the same method. Most of those were relaxed by a learned potential and then loosely by DFT, which in a few left the potential's cell as it was.", "A label such as Ge1 counts that element's sites, in the structure's order.", "Our list of phases has no other structure of this formula, so none was compared.", "Dy is calculated as trivalent, with its 4f electrons held in the core, so their moment and levels are left out. Its PAW file is pslibrary's, regenerated with an added f projector that was set by agreement with VASP.", "Holding 4f in the core leaves false steps in formation energy from one lanthanide to the next. In our tests against measurement, and relative to La₂O₃, the sesquioxides in plain r²SCAN are bound too weakly by 0.4 eV for each Pr, 0.25 for Nd and 0.1 for Sm, and too strongly by up to 0.1 for Tb to Er and 0.2 for Tm. Gd's and Lu's, with 4f in the valence, are 0.15 and 0.2 too weak on that scale. The steps are smaller in alloys. The energy above the hull mostly cancels these steps. A frozen 4f shell overstates the lanthanides' contraction. In our r²SCAN tests against measured cells, insulators' volumes were typically 2% too large with Pr or Nd and 1 to 2% too small with Dy to Tm, against 0.5% too large with Y, La or Lu.", "The gap in r²SCAN is usually too narrow, but the 4f levels that are left out, above all Pr's and Tb's, can really lie inside a wide gap, and make the real one narrower still."], "structure": {"cell": {"a": 5.075, "b": 7.191, "c": 8.036, "alpha": 66.35, "beta": 88.08, "gamma": 80.02}, "sites": [["Dy", "2i", 0.0392, 0.7681, 0.4594], ["Cd", "1a", 0, 0, 0], ["Ge", "2i", 0.4205, 0.3808, 0.7881], ["Ge", "2i", 0.4566, 0.1616, 0.2246], ["O", "2i", 0.1989, 0.4294, 0.6115], ["O", "2i", 0.216, 0.0715, 0.3815], ["O", "2i", 0.2702, 0.7577, 0.2183], ["O", "2i", 0.2843, 0.2742, 0.0065], ["O", "2i", 0.2647, 0.0146, 0.7734], ["O", "2i", 0.4172, 0.6508, 0.7251]], "relaxed_in": "r²SCAN", "before_relaxation": {"source": "a calculated one from the Open Quantum Materials Database", "space_group": "P-1", "cell": {"a": 5.044, "b": 7.149, "c": 7.957, "alpha": 67.47, "beta": 88.46, "gamma": 80.08}, "sites": [["Dy", "2i", 0.0454, 0.7663, 0.4602], ["Cd", "1a", 0, 0, 0], ["Ge", "2i", 0.4166, 0.3817, 0.7889], ["Ge", "2i", 0.4561, 0.1613, 0.2243], ["O", "2i", 0.2049, 0.4288, 0.6041], ["O", "2i", 0.2127, 0.0723, 0.3808], ["O", "2i", 0.2628, 0.7481, 0.2142], ["O", "2i", 0.2724, 0.2862, 0.0073], ["O", "2i", 0.2733, 0.0247, 0.7753], ["O", "2i", 0.401, 0.6575, 0.7201]]}}, "values": {"formation_energy_eV_per_atom": -2.361, "energy_above_hull_meV_per_atom": 24, "band_gap_eV": 3.55, "gap_is_direct": false, "least_direct_gap_eV": 3.62, "density_g_per_cm3": 5.78, "volume_Å3_per_atom": 13.91, "magnetic_order_without_4f_moments": "none", "dimensions_of_bonding": 3, "is_polar": false, "nearest_neighbours_Å": {"Ge–O": 1.72, "Cd–O": 2.2, "Dy–O": 2.25}, "neighbours": {"Dy": "7 O (6 at 2.25 to 2.35 and 1 at 2.69 Å)", "Cd": "6 O (2 at 2.20, 2 at 2.21 and 2 at 2.65 Å) [CdO₆ octahedron, uneven bonds, angles 80 to 100°]", "Ge1 and Ge2": "4 O at 1.72 to 1.80 Å [GeO₄ tetrahedron, angles 92 to 117°]", "O1 and O2": "1 Ge at 1.72 to 1.74 Å and 2 Dy at 2.25 to 2.35 Å", "O3 and O5": "1 Ge at 1.72 Å, 1 Cd at 2.20 to 2.21 Å and 1 Dy at 2.25 to 2.31 Å", "O4": "2 Ge at 1.78 and 1.79 Å (128° apart) and 1 Cd at 2.65 Å", "O6": "2 Ge at 1.77 and 1.80 Å (146° apart) and 1 Dy at 2.69 Å"}, "shortest_distances_of_other_pairs_Å": {"Ge–Ge": 3.21, "Dy–Ge": 3.32, "Dy–Cd": 3.38, "Cd–Ge": 3.53, "Dy–Dy": 3.6}, "lowest_mixture_of_other_formulas": [{"formula": "Dy2Ge2O7", "space_group": "Fd-3m", "share_of_atoms": 0.579, "formation_energy_eV_per_atom": -2.874, "structure_is_from": "the Materials Project"}, {"formula": "Cd2Ge3O8", "space_group": "C2/m", "share_of_atoms": 0.342, "formation_energy_eV_per_atom": -1.687, "structure_is_from": "Alexandria"}, {"formula": "GeO2", "space_group": "P4_2/mnm", "share_of_atoms": 0.079, "formation_energy_eV_per_atom": -1.818, "structure_is_from": "the Materials Project"}], "energy_above_that_mixture_meV_per_atom": 24}, "notes_on_the_results": {"notes": ["Through its 7 O, Dy shares edges with 2 Dy, 1 Cd and 1 Ge, and corners with 6 Ge. Through its 6 O, Cd shares edges with 2 Dy, and corners with 8 Ge. Through its 4 O, Ge1 shares an edge with 1 Dy, and corners with 2 Dy, 2 Cd and 2 Ge (Ge–O–Ge 128 to 146°). Through its 4 O, Ge2 shares corners with 4 Dy, 2 Cd and 2 Ge (Ge–O–Ge 128 to 146°).", "The formation energy is relative to hcp Dy (taken without spin, though weak 5d moments would lower that metal by about 20 meV per atom in r²SCAN with 4f frozen), hcp Cd, diamond Ge and O₂ molecules.", "No moments survive from a start with parallel spins.", "The band gap is indirect, from a point near k = (0.4, −0.23, 0.33) to Γ. The least direct gap lies at Γ. Here k is in the reciprocal axes of the conventional cell."]}, "run_times": {"relaxation_and_ground_state": ["The learned potential PET-OMat, first guess at the structure, which DFT may not use (19 atoms): 11 s on 4 vCPUs (Intel Xeon).", "Our DFT code, r²SCAN single point, 2 runs (19 atoms): 5 s (45 k-points, spin-polarised) and 9 s (160 k-points) on 16 vCPUs (AMD EPYC).", "Our DFT code, r²SCAN relaxation (19 atoms, 45 k-points, 6 steps): 13 s on 16 vCPUs (Intel Xeon).", "Our DFT code, r²SCAN single point with band energies, 2 runs (19 atoms, 45 k-points): 10 s (bands at 30 k-points) and 21 s (bands at 149 k-points) on 16 vCPUs (Intel Xeon).", "Together these used 16 vCPU-minutes."]}}